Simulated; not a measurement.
{"formula": "AgIrO3", "space_group": "P-1", "property": "magnetic ground state among collinear orders", "method": {"name": "r²SCAN", "program": "dft", "known_error": "On oxides and halides that come out as metals without a U in our tests, it told rightly whether a magnet has a net moment or is an antiferromagnet in 25 of 44, and gave moments to 32 of 38 that have no magnetic order. Its competing phases and elements may have used any of our builds. Put on one zero, their energies agreed within 0.13 meV per atom in nine of ten, but about one magnetic run in fifty ended in another state."}, "notes": ["The moments are spins alone, and a site's is that within a sphere whose radius is about 0.4 of its atom's shortest bond. That holds only a third to three quarters of a 4d or 5d ion's spin.", "A label such as O1 counts that element's sites, in the structure's order.", "The values with spin–orbit coupling rest on a further run, with no atom moved and the spins started along c. All the others leave it out.", "Without a U, r²SCAN can turn an insulating oxide or halide with moments into a metal.", "The magnetic orders were compared without spin–orbit coupling, which is strong on Ir, and can change which is lowest.", "r²SCAN can give a metal moments that are too large, or that the real one lacks, and can choose the wrong order."], "caution": "Some of these results are doubtful; see the notes after them.", "structure": {"cell": {"a": 5.251, "b": 5.307, "c": 6.027, "alpha": 100.2, "beta": 105.23, "gamma": 119.14}, "sites": [["Ag", "2i", 0.2271, 0.1896, 0.3983], ["Ir", "2i", 0.3321, 0.6701, 0.9979], ["O", "2i", 0.1004, 0.458, 0.1876], ["O", "2i", 0.2759, 0.288, 0.8011], ["O", "2i", 0.4846, 0.0902, 0.1971]], "relaxed_in": "r²SCAN", "starting_structure": "a calculated one from the Open Quantum Materials Database"}, "values": {"magnetic_order": "antiferromagnetic", "kind_of_order_is_decided_in_this_method": true, "net_moment_μB_per_formula_unit": 0.0, "site_moments_μB": {"Ir": [0.57, -0.57], "O1": [0.24, -0.24], "O2": [0.16, -0.16]}, "with_spin_orbit": {"sizes_of_spin_moments_μB": {"Ir": 0.32, "O": {"from": 0.01, "to": 0.13}}}, "without_it_on_the_same_k_points": {"sizes_of_spin_moments_μB": {"Ir": 0.57, "O": {"from": 0.02, "to": 0.24}}}}, "ground_state": {"method": "r²SCAN", "program": "dft", "energy_above_hull_meV_per_atom": 57}, "notes_on_the_results": {"notes": ["By their coarse meshes of k-points, the list's energies can be several meV off.", "The runs in the list of orders had another structure, spin state or filling of the orbitals than the ground state, so their energies don't measure the coupling of its spins.", "The crystal's relaxation began in space group R-3 with 10 atoms in the primitive cell, and didn't keep that symmetry.", "Spins are opposed in half of the Ir–Ir pairs at 3.05 Å and in none at 3.08 Å. The spins form (0 1 −1) layers 1.4 to 2.8 Å apart, two up and two down.", "This is the lowest state found from 32 collinear starts. The list's distances and energies, per Ir, are from rougher runs with fewer k-points, on one structure from earlier in the search, far from the final one. With the two compared states relaxed and with the full k-points, this state lies 14.0 meV per Ir below parallel spins. The list leaves out further states, from +64 up.", "Parallel spins gain 28 meV per Ir on leaving the crystal's symmetry, under which the electrons share a degenerate level's orbitals equally. That comes from filling some of those orbitals rather than others, together with the distortion, and mostly from the filling if the atoms hardly move. The comparison of the orders allows for it.", "Spin–orbit coupling takes the ground state's density of states at the Fermi level from 0.25 to 0.38 per eV per atom."]}}